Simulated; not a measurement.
{"formula": "TlHgI", "space_group": "P4/nmm", "property": "Bader charges", "method": {"name": "r²SCAN+rVV10, with Bader's analysis of the density", "program": "our DFT code", "known_error": "In our tests on over 100 crystals, our DFT code's and VASP's mean charges of an element differed by 0.01 e in the median, and by about 0.3 e at most, in perchlorates, where our DFT code's match a calculation with all the electrons."}, "notes": ["A Bader charge is not an oxidation state: in a salt it's usually smaller, and in an alloy it also counts how the atoms share the space.", "Our own script averages the atoms' charges, and gives any maximum of the density on a bond between two like atoms of a non-metal or metalloid to those atoms.", "The values leave out spin–orbit coupling.", "The remaining notes are on the crystal's structure and ground state.", "Without spin–orbit coupling, the gap in r²SCAN+rVV10 of a halide of Tl or Pb is typically about 10% too narrow.", "With spin–orbit coupling a gap in r²SCAN+rVV10 is usually too narrow, so it needn't be nearer the real one than the gap without."], "caution": "The crystal's structure or ground state is in some doubt; see the notes after the results.", "structure": {"origin_choice": 2, "cell": {"a": 4.813, "c": 8.974}, "sites": [["Tl", "2c", 0.25, 0.25, 0.2836], ["Hg", "2a", 0.75, 0.25, 0], ["I", "2c", 0.25, 0.25, 0.6543]], "relaxed_in": "r²SCAN+rVV10", "starting_structure": "a calculated one from the Alexandria database"}, "values": {"mean_charges_e": {"Tl": 0.57, "Hg": -0.02, "I": -0.54}, "mean_basin_volumes_Å3": {"Tl": 28.7, "Hg": 31.6, "I": 43.7}}, "ground_state": {"method": "r²SCAN+rVV10", "program": "our DFT code", "energy_above_hull_meV_per_atom": 37, "magnetic_order": "none"}, "notes_on_the_results": {"notes": ["The remaining notes are on the crystal's structure and ground state.", "The crystal's strongest bonds, judged by their lengths, formed layers before its relaxation, and now form a three-dimensional network."]}, "run_times": {"this_property": ["Our DFT code, r²SCAN+rVV10 single point with Bader charges (6 atoms, 192 k-points): 20 s on 4 vCPUs (Intel Xeon)."]}}